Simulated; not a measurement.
{"formula": "CsKFe2Cl8", "space_group": "C2/m", "property": "Bader charges", "method": {"name": "r²SCAN+U+rVV10 (U = 2.5 eV on Fe), with Bader's analysis of the density", "program": "our DFT code", "known_error": "In our tests on over 100 crystals, our DFT code's and VASP's mean charges of an element differed by 0.01 e in the median, and by about 0.3 e at most, in perchlorates, where our DFT code's match a calculation with all the electrons."}, "notes": ["A Bader charge is not an oxidation state: in a salt it's usually smaller, and in an alloy it also counts how the atoms share the space.", "Our own script averages the atoms' charges, and gives any maximum of the density on a bond between two like atoms of a non-metal or metalloid to those atoms.", "The remaining notes are on the crystal's structure and ground state.", "In our tests on five chlorides and bromides, the gap in r²SCAN with a U was up to 1.5 eV too narrow.", "r²SCAN+U+rVV10 can choose the wrong magnetic order, or give one to a crystal that really has none."], "caution": "The crystal's structure or ground state is in some doubt; see the notes after the results.", "values": {"mean_charges_e": {"Cs": 0.9, "K": 0.89, "Fe": 1.62, "Cl": -0.63}, "mean_basin_volumes_Å3": {"Cs": 38.7, "K": 22.3, "Fe": 11.2, "Cl": 34.2}}, "structure": {"cell": {"a": 9.971, "b": 7.176, "c": 10.692, "beta": 94.24}, "sites": [["Cs", "2a", 0, 0, 0], ["K", "2c", 0, 0, 0.5], ["Fe", "4i", 0.4437, 0, 0.7351], ["Cl", "4i", 0.3192, 0, 0.556], ["Cl", "4i", 0.3395, 0, 0.9107], ["Cl", "8j", 0.0752, 0.2515, 0.7375]], "relaxed_in": "r²SCAN+U+rVV10 (U = 2.5 eV on Fe)", "starting_structure": "a calculated one from the Alexandria database"}, "ground_state": {"method": "r²SCAN+U+rVV10", "program": "our DFT code", "energy_above_hull_meV_per_atom": 36, "magnetic_order": "antiferromagnetic"}, "notes_on_the_results": {"notes": ["The basins leave out 6% of the cell, where the density is under 0.001 electrons per bohr³.", "The remaining notes are on the crystal's structure and ground state.", "The crystal's relaxation moved far from the starting structure."]}, "run_times": {"this_property": ["Our DFT code, r²SCAN+U+rVV10 single point with Bader charges (24 atoms, 64 k-points, spin-polarised): 98 s on 16 vCPUs (Intel Xeon)."]}}